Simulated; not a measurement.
{"formula": "Sr6Sc2Al4O15", "space_group": "C2", "property": "point defect", "of": {"defect": "O vacancy", "site": ["O", "2a", 0, 0.4846, 0]}, "method": {"name": "HSE06 supercell at one k-point, with the atoms held where r²SCAN left them after a search in PBEsol, and corrected for its size", "program": "VASP 6.6.1, with our DFT code for the band gap and the permittivities, and pydefect 0.10.1 for the correction", "known_error": "Seven anion vacancies' levels were 0.5 eV from measured ones on average."}, "notes": ["Only the nearest neighbours are listed, so longer bonds may be left out.", "The remaining notes are on the crystal's structure and ground state.", "The gap in r²SCAN is typically 20 to 30% too narrow, by our tests."], "caution": "Some of these results are doubtful; see the notes after them.", "structure": {"cell": {"a": 17.215, "b": 5.626, "c": 7.559, "beta": 91.33}, "sites": [["Sr", "2a", 0, 0, 0], ["Sr", "2b", 0, 0.9401, 0.5], ["Sr", "4c", 0.1621, 0.5464, 0.9722], ["Sr", "4c", 0.1736, 0.5268, 0.4983], ["Sc", "4c", 0.1583, 0.0263, 0.2489], ["Al", "4c", 0.0153, 0.5007, 0.2283], ["Al", "4c", 0.1923, 0.0352, 0.7552], ["O", "2a", 0, 0.4846, 0], ["O", "4c", 0.0549, 0.2225, 0.2779], ["O", "4c", 0.0707, 0.6064, 0.6894], ["O", "4c", 0.0874, 0.7222, 0.2537], ["O", "4c", 0.1401, 0.03, 0.9535], ["O", "4c", 0.1616, 0.0296, 0.5303], ["O", "4c", 0.2383, 0.3012, 0.2278], ["O", "4c", 0.2472, 0.3006, 0.7664]], "relaxed_in": "r²SCAN", "starting_structure": "a guess, made by putting other elements into another crystal's structure, and relaxing or resizing it with learned potentials"}, "values": {"host_band_gap_eV": 5.78, "stable_charges": null, "transition_levels": [{"charges": "+2/0", "above_valence_band_eV": null, "below_conduction_band_eV": null}]}, "ground_state": {"method": "r²SCAN", "program": "our DFT code", "energy_above_hull_meV_per_atom": 0, "magnetic_order": "none"}, "notes_on_the_results": {"notes": ["Charges from +2 to 0 were calculated, in a supercell of 108 atoms whose images lie 11.7 Å apart. There, at one mean-value k-point, away from Γ, VASP relaxed ten defect structures with PBEsol, and then, with r²SCAN, the best at each charge that the defect held. A relaxation stops, often at its first step in the second functional, once it is predicted to gain under 4 meV more in the first or 8 meV in the second, and that gain is counted. One that runs out of steps may have up to 50 meV left. The size correction (after Kumagai and Oba) uses a static permittivity of 13.2 to 18.2 by axis. Of three sites it is on the one that is lowest at a charge of +2, by 0.51 and 1.14 eV in PBEsol. Its other charges were started only there, and on another site its levels may differ. Of the eight sites that O has, only three were calculated.", "VASP then ran HSE06 on two of the defect's structures and on the perfect cell, with the atoms held. Those are the states that were stable in r²SCAN or might become so, and the hybrid hasn't tested any other charge. The valence-band top is the perfect cell's highest level, moved by r²SCAN's step from its k-point to the true top, and the gap of 5.8 eV is HSE06's by our DFT code.", "As the Fermi level rises through the gap, the defect's charge seems to go from +2 to 0. (+2/0) isn't settled: at a charge of +1, the search for a trapped electron found only one that has at most a quarter of its orbital on any one atom, and whose depth this method can't give. Such a carrier can still be a small polaron that one atom shares with its neighbours. By r²SCAN or r²SCAN+rVV10, with the self-interaction taken out, most that we examined had over two thirds of their orbital on seven atoms. Whatever that state's energy, the charges +2 and 0 cross 3.79 eV above the valence-band top and 1.98 eV below the conduction-band bottom. The charge of 0 may not be stable at all, since the state at a charge of +1 may lie lower. No negative state was found to be stable in the gap.", "Counting from the valence-band top, the study from r²SCAN's energies, in the same gap, has (+2/0) unsettled at 3.77 eV. Not all of that study's levels are settled.", "At a charge of +2, one O atom nearby moves 1.1 Å towards the site, and then has 2 Al at 1.80 to 1.88 Å and 2 Sr at 2.50 to 2.66 Å, while one other O atom moves 1.1 Å towards the site. At a charge of 0, its 2 nearest Al (at first 1.74 Å away) move about 0.3 Å inwards.", "At a charge of 0 at least one starting structure didn't settle, or rearranged the whole cell, and is left out. No run was made at a negative charge, since the search stops where PBEsol shows no level of the defect's own for more electrons, so such a state isn't ruled out.", "HSE06 often makes so wide a gap too narrow, by a few tenths of an eV or, in the widest, by over 2 eV, so levels may lie further from one edge or both than is given, and one just inside the true gap may be missed."]}, "run_times": {"this_property": ["Our DFT code, r²SCAN single point (27 atoms, 24 k-points): 25 s on 4 vCPUs (Intel Xeon).", "Our DFT code, HSE06 single point with band energies (27 atoms, 15 k-points, bands at 2 k-points): 97 s on 16 vCPUs (Intel Xeon).", "Our DFT code, r²SCAN single point with band energies (27 atoms, 50 k-points, bands at 4 k-points): 13 s on 16 vCPUs (Intel Xeon).", "Our DFT code, r²SCAN DFPT Γ-point phonons, permittivity and Born charges with their ground state (27 atoms, 24 k-points, further k-points of its own for the field's response): 82 s on 16 vCPUs (Intel Xeon).", "pydefect, finite-size charge corrections, 14 runs: 2 to 6 s each on 4 vCPUs, summing to 42 s.", "Its runs, timed or not, include those on the perfect crystal, and the semilocal search for the defect's structures."]}}